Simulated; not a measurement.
{"formula": "Ni2Fe3V(PO4)6", "space_group": "R3", "property": "band gap and magnetic moments under pressure", "method": {"name": "r²SCAN+U (U = 2.4 eV on Ni, 2.5 eV on Fe and 1 eV on V), from cells of slightly less and more volume with the shape and atoms relaxed, at 0 K", "program": "dft", "known_error": "In our tests of r²SCAN on nine mostly stiff crystals without moments, the gap's dE/d ln V was on average 1.0 eV from the measured one and its dE/dP 7 meV per GPa, though a soft crystal's error per GPa can be many times that, and those tests say nothing of a magnet's slopes."}, "notes": ["The remaining notes are on the crystal's structure and ground state.", "In our tests on oxides, the gap in r²SCAN with a U missed measured ones by 0.5 eV on average, and was about as often too wide as too narrow.", "r²SCAN+U can choose the wrong magnetic order, or give one to a crystal that really has none."], "caution": "The crystal's structure or ground state is in some doubt; see the notes after the results.", "structure": {"cell": {"a": 8.529, "c": 20.295}, "sites": [["Ni", "3a", 0, 0, 0.0007], ["Ni", "3a", 0, 0, 0.499], ["Fe", "3a", 0, 0, 0.1414], ["Fe", "3a", 0, 0, 0.6432], ["Fe", "3a", 0, 0, 0.8555], ["V", "3a", 0, 0, 0.3535], ["P", "9b", 0.039, 0.369, 0.4151], ["P", "9b", 0.0379, 0.6684, 0.9143], ["O", "9b", 0.0116, 0.8253, 0.3089], ["O", "9b", 0.0092, 0.1715, 0.4206], ["O", "9b", 0.0226, 0.8361, 0.9287], ["O", "9b", 0.1375, 0.4622, 0.4779], ["O", "9b", 0.1459, 0.4607, 0.3539], ["O", "9b", 0.1469, 0.6845, 0.8542], ["O", "9b", 0.1648, 0.483, 0.74], ["O", "9b", 0.1674, 0.6855, 0.24]], "relaxed_in": "r²SCAN+U (U = 2.4 eV on Ni, 2.5 eV on Fe and 1 eV on V)", "starting_structure": "a calculated one from the Materials Project"}, "values": {"gap_slope_with_pressure_meV_per_GPa": 20.3, "gap_slope_with_log_volume_eV": -2.91, "least_direct_gap_slope_with_log_volume_eV": -2.84, "log_moment_slope_with_log_volume": 0.03, "hydrostatic_bulk_modulus_GPa": 143}, "ground_state": {"method": "r²SCAN+U", "program": "dft", "energy_above_hull_meV_per_atom": 30, "band_gap_eV": 1.56, "magnetic_order": "ferrimagnetic", "kind_of_order_is_decided_in_this_method": false}, "notes_on_the_results": {"notes": ["With 2% less and more volume (steps of 0.02 in ln V), and the shape and atoms relaxed, in the same magnetic order, the pressure changes by +2.99 and −2.74 GPa, which is a bulk modulus of 143 GPa. Each 1% of volume changes a by 0.28% and c by 0.44%.", "The r²SCAN+U gap changes by +62 meV when squeezed and by −54 meV when stretched, so dE/d ln V is −2.91 eV and dE/dP is 20.3 meV per GPa.", "The least direct gap changes by +61 meV when squeezed and by −52 meV when stretched, so its dE/d ln V is −2.84 eV and its dE/dP is 19.8 meV per GPa.", "The integral of the spin density's size, which is 0.52 μB per atom, changes by −0.06% when squeezed and by +0.06% when stretched, so d ln m/d ln V is 0.03. The net moment doesn't change.", "The remaining notes are on the crystal's structure and ground state.", "The magnetic order is undecided, since the lowest states are too close to rank with confidence."]}, "run_times": {"this_property": ["r²SCAN+U relaxation in a fixed cell, 5 runs (36 atoms, 98 k-points, spin-polarised): from 48 s (2 steps) to 2.9 min (7 steps) on 16 vCPUs (AMD EPYC), summing to 9.0 min.", "r²SCAN+U single point with band energies, 3 runs (36 atoms, 98 k-points, spin-polarised): from 30 s (bands at 14 k-points) to 46 s (bands at 30 k-points) on 16 vCPUs (AMD EPYC), summing to 1.9 min.", "Together these used 2.9 vCPU-hours."]}}